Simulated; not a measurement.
{"material": "amorphous SiO₂/largely crystalline HfO₂ with an oxide layer of 75% Ca and 25% Zr", "family": "dipole layers between amorphous silica and largely crystalline hafnia", "design": {"dopant": "Ca", "codopant": "Zr", "share": 25}, "added_cations_1e14_per_cm2": {"Ca": 5.44, "Zr": 1.81}, "method": "Learned potentials made this structure. NEP89 quenched the two films, and PET-MAD relaxed them, and then, with every mass set to 25 u, melted the middle of the stack at 5000 K, held it at 3200 K for 4.5 ps, cooled it to 1400 K in 9 ps and then to 100 K, and relaxed it. r²SCAN at 500 eV (PAW, Γ point, dipole correction) then relaxed it for up to 12 steps, towards 0.12 eV/Å. Atoms tagged 0 stayed where the potentials put them, and those tagged 2 moved as one body. The undoped stacks' and crystalline oxides' values were calculated beforehand in the DFT code, with the same PAW files. A threshold shift is the vacuum step of a blank, which is the same stack with a layer of HfO₂, less this stack's.", "check_against_measurements": "This method missed its check: for six elements, differences between mean shifts were 0.32 V off, where 0.25 was allowed and predicting no change gives 0.44. That supports a large change's direction, and not its size. The other quantities are unchecked. No measured shift was compared for Ca. No measured shift was compared for Zr.", "limits": "There is no silicon channel, gate metal or fixed charge, and the layer was put at the interface by hand. The potentials have no explicit long-range electrostatics. PET-MAD's energies favour large dipoles more than r²SCAN's do, so it probably exaggerates differences between layers. The slab's free faces can set its gap. The melt's height is fixed by an assumed volume for each oxide, which the added thickness mostly repeats.", "note": "This is one small glass. Its step scatters from glass to glass by 0.6 to 1.2 V, depending on the layer, so only the mean of many is a prediction. A state's shares are as the DFT code divides it among the atoms, and another division would give other shares.", "zero_of_the_shifts": "The blank only adds HfO₂ to HfO₂, which should shift nothing, yet its vacuum step lies 0.26 ± 0.05 V from that of the stack with no layer, for an unknown cause. So the zero of these shifts is unsure by about that much, and those from the blank were mostly more negative than the measured ones.", "threshold_shift_of_all_cells_V": {"mean": -0.646, "standard_error": 0.07, "cells": 127, "mean_from_the_stack_with_no_layer": -0.382}, "r2SCAN": {"vacuum_step_hafnia_less_silica_eV": -1.98, "slab_gap_eV": 2.945, "highest_filled_state_shares": {"Si": 0.04, "O": 0.93, "Hf": 0.0, "Zr": 0.0, "Ca": 0.02}, "lowest_empty_state_shares": {"Si": 0.0, "O": 0.39, "Hf": 0.5, "Zr": 0.1, "Ca": 0.01}, "threshold_shift_V": 0.436, "largest_force_left_eV_per_angstrom": 0.194, "dopants": {"Ca": {"effective_coordination_number": 4.36, "oxygen_bond_angstrom": 2.321, "share_of_its_oxygens_on_Si": 0.58, "share_of_its_oxygens_on_Hf": 0.46}, "Zr": {"effective_coordination_number": 4.99, "oxygen_bond_angstrom": 2.084, "share_of_its_oxygens_on_Si": 0.45, "share_of_its_oxygens_on_Hf": 0.45}}, "Si_O_Si_bridges": 41, "oxygens_on_one_Si": 14, "O_O_bonds": 0}, "structure_from_the_learned_potentials": {"cell_angstrom": [10.5, 10.5, 29.0], "elements": "Si O Si Si Si O O O O Si O O Si O O O O O Si O O Si O O Si Si O Si O Si O O O O Si O O Si O Si O O O Si Si O Si Si Si O Si O O O Si O O O O O O O O Si O O O O O Si O O Hf O Hf O O O O O O Hf O O O Hf Hf O Hf O O Hf Hf Hf O O Hf O Hf O O Hf Hf Hf O Hf O O O Hf O O Hf Hf Hf O O O O O O Hf O O Hf O O O O O O O O O O Hf O O Hf Hf O O O O O Zr Zr Ca O Ca O O O O O Ca O Ca Ca Ca O O", "tags": "000010011100010000011100110110011101101110000110110000111001101111001000221212122212212122222111211121122122221122122121122111222221111112111111111111111111111111", "positions_angstrom": [[8.664, 9.329, 6.491], [10.185, 8.838, 6.43], [7.684, 6.596, 6.344], [7.259, 2.282, 8.77], [8.65, 6.672, 16.171], [2.057, 10.131, 6.412], [5.978, 1.662, 7.977], [3.32, 5.772, 12.308], [5.409, 7.445, 12.019], [2.859, 2.408, 9.318], [9.453, 3.037, 5.498], [3.985, 9.291, 7.888], [4.941, 5.082, 6.518], [9.885, 10.118, 9.989], [10.035, 4.465, 7.747], [1.264, 8.725, 8.476], [8.048, 9.364, 8.012], [1.68, 3.224, 8.544], [7.469, 8.053, 8.811], [0.87, 10.156, 13.1], [3.591, 7.511, 10.069], [2.223, 9.698, 12.304], [6.226, 5.941, 6.001], [8.746, 0.332, 5.881], [5.316, 4.389, 9.438], [3.768, 7.14, 11.698], [8.416, 2.32, 7.655], [9.242, 0.91, 10.753], [4.252, 3.175, 9.395], [5.539, 1.998, 6.431], [4.389, 0.881, 6.16], [7.577, 8.275, 10.436], [0.09, 7.67, 10.664], [7.827, 1.389, 10.037], [3.386, 0.126, 7.202], [2.574, 2.051, 10.858], [0.512, 5.1, 10.16], [2.026, 5.938, 6.365], [9.925, 6.404, 17.189], [6.28, 8.698, 11.398], [6.822, 3.715, 9.303], [6.88, 1.986, 5.508], [7.811, 8.13, 5.743], [4.512, 8.522, 9.189], [0.859, 4.606, 8.661], [10.347, 2.035, 11.071], [3.21, 1.883, 12.336], [1.22, 8.806, 6.855], [10.175, 6.128, 11.126], [5.359, 5.229, 10.738], [9.922, 4.499, 6.118], [8.8, 5.603, 5.722], [1.813, 5.718, 7.966], [5.887, 7.891, 8.67], [10.225, 5.113, 13.998], [4.569, 2.616, 12.732], [8.479, 8.175, 15.588], [4.932, 5.23, 8.121], [3.539, 5.602, 5.899], [1.848, 9.716, 10.724], [8.632, 5.829, 11.176], [0.9, 5.006, 5.602], [5.206, 9.508, 10.43], [0.623, 9.029, 9.938], [6.873, 9.402, 12.709], [9.826, 3.603, 13.613], [4.967, 3.49, 6.207], [1.839, 7.519, 6.112], [0.16, 6.02, 12.725], [8.409, 1.913, 6.084], [7.998, 6.759, 7.959], [3.024, 1.074, 8.445], [6.291, 5.266, 21.976], [7.402, 3.516, 21.686], [5.135, 10.483, 18.828], [10.124, 0.014, 21.488], [7.184, 0.092, 17.837], [7.733, 1.767, 23.5], [8.932, 5.725, 14.844], [4.924, 1.764, 23.452], [10.123, 3.509, 21.484], [3.626, 0.014, 23.075], [8.802, 0.666, 12.335], [2.154, 0.013, 21.683], [7.404, 0.018, 21.687], [3.63, 7.69, 17.457], [1.039, 1.763, 21.965], [6.415, 5.275, 19.848], [1.041, 8.764, 21.968], [2.482, 8.765, 23.498], [2.482, 1.766, 23.491], [8.879, 3.514, 23.073], [1.041, 5.262, 21.966], [7.321, 3.448, 19.069], [9.995, 0.01, 18.258], [3.237, 9.438, 18.46], [6.292, 8.768, 21.974], [0.094, 3.448, 17.27], [10.362, 7.06, 19.186], [8.881, 4.642, 19.138], [4.875, 0.016, 21.492], [5.233, 5.191, 16.518], [0.044, 3.528, 19.401], [8.878, 0.016, 23.075], [7.735, 5.265, 23.502], [1.549, 0.048, 19.021], [10.176, 1.765, 23.445], [4.925, 5.265, 23.451], [2.153, 7.014, 21.684], [6.288, 1.767, 21.976], [6.782, 0.892, 14.818], [0.808, 5.374, 19.874], [3.627, 7.013, 23.076], [3.624, 3.514, 23.075], [8.262, 0.141, 19.454], [10.122, 7.013, 21.484], [4.925, 8.763, 23.448], [3.516, 1.3, 19.202], [2.482, 5.264, 23.497], [5.504, 8.588, 17.63], [6.421, 1.536, 19.809], [8.881, 7.014, 23.076], [7.735, 8.77, 23.502], [3.285, 4.165, 16.285], [3.202, 2.302, 17.53], [4.649, 6.263, 18.351], [4.874, 7.014, 21.492], [10.177, 5.262, 23.441], [4.874, 3.514, 21.493], [2.154, 3.516, 21.68], [10.177, 8.759, 23.444], [5.865, 3.922, 15.148], [2.915, 8.27, 12.568], [1.612, 1.141, 17.223], [8.892, 2.063, 19.426], [6.637, 7.189, 18.939], [1.854, 6.765, 17.797], [7.403, 7.017, 21.692], [6.327, 2.212, 16.121], [1.427, 4.997, 16.912], [7.968, 2.686, 17.108], [0.873, 8.712, 19.768], [5.476, 3.596, 17.888], [8.522, 7.842, 19.08], [6.331, 9.016, 19.894], [9.855, 1.576, 16.861], [0.057, 1.81, 13.099], [6.616, 9.377, 15.821], [9.875, 1.046, 15.036], [3.91, 4.684, 19.789], [1.053, 5.102, 14.967], [4.814, 1.082, 16.957], [7.159, 6.265, 16.955], [0.969, 1.75, 19.909], [2.231, 3.798, 18.537], [6.804, 5.525, 12.18], [2.002, 2.434, 13.327], [6.356, 1.083, 12.614], [9.19, 9.347, 13.589], [3.211, 4.375, 13.843], [4.212, 6.772, 15.787], [3.414, 0.287, 12.602]]}, "structure_after_r2SCAN": {"cell_angstrom": [10.5, 10.5, 29.0], "elements": "Si O Si Si Si O O O O Si O O Si O O O O O Si O O Si O O Si Si O Si O Si O O O O Si O O Si O Si O O O Si Si O Si Si Si O Si O O O Si O O O O O O O O Si O O O O O Si O O Hf O Hf O O O O O O Hf O O O Hf Hf O Hf O O Hf Hf Hf O O Hf O Hf O O Hf Hf Hf O Hf O O O Hf O O Hf Hf Hf O O O O O O Hf O O Hf O O O O O O O O O O Hf O O Hf Hf O O O O O Zr Zr Ca O Ca O O O O O Ca O Ca Ca Ca O O", "tags": "000010011100010000011100110110011101101110000110110000111001101111001000221212122212212122222111211121122122221122122121122111222221111112111111111111111111111111", "positions_angstrom": [[8.664, 9.329, 6.491], [10.185, 8.838, 6.43], [7.684, 6.596, 6.344], [7.259, 2.282, 8.77], [8.884, 6.986, 15.741], [2.057, 10.131, 6.412], [5.978, 1.662, 7.977], [3.052, 5.769, 11.978], [5.347, 7.394, 11.959], [2.854, 2.405, 9.31], [9.453, 3.037, 5.498], [3.985, 9.291, 7.888], [4.941, 5.082, 6.518], [9.941, 10.238, 9.792], [10.035, 4.465, 7.747], [1.264, 8.725, 8.476], [8.048, 9.364, 8.012], [1.68, 3.224, 8.544], [7.469, 8.053, 8.811], [0.903, 10.144, 13.032], [3.55, 7.525, 9.995], [2.254, 9.687, 12.262], [6.226, 5.941, 6.001], [8.746, 0.332, 5.881], [5.307, 4.383, 9.444], [3.698, 7.13, 11.599], [8.416, 2.32, 7.655], [9.255, 0.935, 10.648], [4.25, 3.161, 9.401], [5.539, 1.998, 6.431], [4.389, 0.881, 6.16], [7.549, 8.344, 10.45], [-0.075, 7.816, 10.592], [7.764, 1.365, 10.039], [3.386, 0.126, 7.202], [2.53, 2.021, 10.84], [0.472, 5.173, 10.124], [2.026, 5.938, 6.365], [10.209, 6.866, 16.724], [6.211, 8.68, 11.411], [6.82, 3.714, 9.298], [6.88, 1.986, 5.508], [7.811, 8.13, 5.743], [4.512, 8.522, 9.189], [0.859, 4.606, 8.661], [10.25, 2.144, 10.962], [3.207, 1.842, 12.301], [1.22, 8.806, 6.855], [10.088, 6.218, 10.99], [5.356, 5.143, 10.794], [9.922, 4.499, 6.118], [8.8, 5.603, 5.722], [1.813, 5.718, 7.966], [5.887, 7.891, 8.67], [10.321, 5.232, 13.759], [4.57, 2.61, 12.609], [8.767, 8.373, 14.935], [4.932, 5.23, 8.121], [3.539, 5.602, 5.899], [1.856, 9.718, 10.69], [8.549, 5.918, 11.08], [0.9, 5.006, 5.602], [5.162, 9.512, 10.433], [0.619, 9.113, 9.871], [6.757, 9.458, 12.697], [9.974, 3.737, 13.321], [4.967, 3.49, 6.207], [1.839, 7.519, 6.112], [0.074, 6.312, 12.569], [8.409, 1.913, 6.084], [7.998, 6.759, 7.959], [3.024, 1.074, 8.445], [6.556, 5.859, 21.434], [7.668, 4.109, 21.143], [5.441, 11.088, 18.211], [10.389, 0.607, 20.946], [7.601, 0.659, 17.264], [7.998, 2.36, 22.957], [9.037, 5.774, 14.644], [5.189, 2.356, 22.909], [10.388, 4.102, 20.942], [3.892, 0.606, 22.532], [8.914, 0.489, 12.179], [2.42, 0.606, 21.14], [7.669, 0.611, 21.144], [3.918, 8.346, 16.843], [1.304, 2.356, 21.423], [6.623, 5.874, 19.308], [1.306, 9.356, 21.425], [2.747, 9.357, 22.955], [2.747, 2.359, 22.948], [9.144, 4.106, 22.53], [1.306, 5.855, 21.424], [7.521, 3.992, 18.476], [10.315, 0.491, 17.861], [3.573, 10.05, 17.937], [6.557, 9.36, 21.432], [0.31, 3.977, 16.826], [10.674, 7.693, 18.65], [9.067, 5.171, 18.659], [5.14, 0.609, 20.949], [5.404, 5.789, 15.953], [0.244, 4.103, 18.887], [9.143, 0.609, 22.532], [8.0, 5.857, 22.96], [1.872, 0.644, 18.529], [10.441, 2.357, 22.902], [5.19, 5.858, 22.908], [2.418, 7.606, 21.142], [6.553, 2.36, 21.433], [6.99, 1.513, 14.219], [1.04, 5.969, 19.294], [3.892, 7.605, 22.534], [3.89, 4.106, 22.532], [8.54, 0.585, 18.945], [10.387, 7.605, 20.942], [5.19, 9.356, 22.905], [3.819, 1.899, 18.671], [2.747, 5.856, 22.954], [5.839, 9.21, 17.018], [6.677, 2.114, 19.25], [9.146, 7.607, 22.533], [8.0, 9.363, 22.959], [3.545, 4.755, 15.785], [3.457, 2.878, 17.02], [4.891, 6.918, 17.782], [5.139, 7.607, 20.949], [10.442, 5.854, 22.898], [5.139, 4.107, 20.95], [2.419, 4.108, 21.137], [10.442, 9.352, 22.901], [6.086, 4.594, 14.496], [2.913, 8.253, 12.535], [1.875, 1.702, 16.753], [9.155, 2.577, 18.773], [6.892, 7.775, 18.372], [2.132, 7.426, 17.216], [7.668, 7.61, 21.149], [6.537, 2.846, 15.464], [1.654, 5.571, 16.499], [8.115, 3.292, 16.555], [1.221, 9.285, 19.271], [5.679, 4.219, 17.337], [8.809, 8.453, 18.53], [6.643, 9.64, 19.333], [9.974, 2.096, 16.578], [0.058, 1.806, 12.985], [7.16, 9.946, 15.16], [9.824, 1.354, 14.844], [4.231, 5.295, 19.208], [1.218, 5.318, 14.591], [5.105, 1.716, 16.407], [7.411, 6.744, 16.547], [1.244, 2.351, 19.383], [2.513, 4.392, 18.016], [6.811, 5.432, 12.247], [2.026, 2.388, 13.304], [6.344, 1.14, 12.149], [9.406, 8.84, 12.761], [3.241, 4.412, 13.503], [4.5, 7.39, 15.214], [3.457, 0.257, 12.555]]}, "run_times": ["melt and quench of 2 cells with the learned potential PET-MAD, 64 runs (162 atoms): 1,955 to 5,903 s each on 4 vCPUs (AMD EPYC, Intel Xeon).", "r²SCAN relaxation, 127 runs (162 atoms): 81 to 926 s each on 16 vCPUs (AMD EPYC, Intel Xeon).", "HSE06 single point, 4 runs (162 atoms): 489 to 983 s each on 16 vCPUs (AMD EPYC, Intel Xeon)."]}